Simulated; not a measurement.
{"formula": "CuScSb2S5", "space_group": "Cmc2_1", "property": "point defect", "of": {"defect": "Mg on Sc's site"}, "method": {"name": "HSE06 supercell at one k-point, with the atoms held where r²SCAN+rVV10 left them after a search in PBEsol, and corrected for its size", "program": "VASP 6.6.1, with our DFT code for the band gap and the permittivities, and pydefect 0.10.1 for the correction", "known_error": "Only two deep acceptors' levels were checked, which were 0.06 and 0.13 eV deeper than measured; it binds localised holes less deeply than our study in r²SCAN, by up to 2 eV in the widest gaps."}, "notes": ["Charges from +3 to −1 were calculated, in a supercell of 54 atoms whose images lie 10.6 Å apart. There, at one mean-value k-point, away from Γ, VASP relaxed 15 defect structures with PBEsol, and then, with r²SCAN+rVV10, the best at each charge that the defect held. A relaxation stops, often at its first step in the second functional, once it is predicted to gain under 4 meV more in the first or 8 meV in the second, and that gain is counted. One that runs out of steps may have up to 50 meV left. The size correction (after Kumagai and Oba) uses a static permittivity of 13 to 40 by axis.", "Only the nearest neighbours are listed, so longer bonds may be left out.", "A shallow level's depth isn't the hybrid's own, since the model takes its mass and permittivity from the study in r²SCAN.", "The remaining notes are on the crystal's structure and ground state.", "r²SCAN+rVV10 puts Cu's and Ag's filled d levels too high, so such a compound's gap is typically 0.6 to 1.1 eV too narrow, and can close."], "values": {"host_band_gap_eV": 1.58, "stable_charges": [0, -1], "further_charges_may_be_stable": true, "transition_levels": [{"charges": "0/-1", "above_valence_band_eV": 0.03, "below_conduction_band_eV": 1.55, "kind": "shallow acceptor"}]}, "structure": {"cell": {"a": 3.777, "b": 17.925, "c": 11.718}, "sites": [["Cu", "4a", 0, 0.0737, 0], ["Sc", "4a", 0, 0.2997, 0.4495], ["Sb", "4a", 0, 0.3491, 0.7845], ["Sb", "4a", 0, 0.4123, 0.1866], ["S", "4a", 0, 0.0058, 0.163], ["S", "4a", 0, 0.1524, 0.4346], ["S", "4a", 0, 0.189, 0.0922], ["S", "4a", 0, 0.2115, 0.795], ["S", "4a", 0, 0.4412, 0.395]], "relaxed_in": "r²SCAN+rVV10", "starting_structure": "a calculated one from the Alexandria database"}, "ground_state": {"method": "r²SCAN+rVV10", "program": "our DFT code", "energy_above_hull_meV_per_atom": 16, "magnetic_order": "none"}, "notes_on_the_results": {"notes": ["VASP then ran HSE06 on four of the defect's structures and on the perfect cell, with the atoms held. Those are the states that were stable in r²SCAN or might become so, and the hybrid hasn't tested any other charge. The valence-band top is the perfect cell's highest level, moved by r²SCAN's step from its k-point to the true top, and the gap of 1.6 eV is HSE06's by our DFT code. These values leave out spin–orbit coupling, which narrows the ground state's gap by 0.02 eV.", "As the Fermi level rises through the gap, the defect's charge goes from 0 to −1. (0/−1) is shallow: no deeper state of its hole was found, and a hydrogen-like model with a calculated band mass of 0.82 free-electron masses binds it by roughly 0.027 eV. No positive state was found to be stable in the gap (but no starting structure put a second hole into the first one's distortion).", "Counting from the valence-band top, the study from r²SCAN+rVV10's energies, in the same gap, has (0/−1) at 0.06 eV. That study's energy at a charge of 0 isn't plain r²SCAN's, whose self-interaction tends to spread a carrier. The trapped hole's energy is taken from its orbital, as calculated in the same structure without that carrier.", "At a charge of −1, it has 6 S at 2.56 to 2.70 Å and 2 Cu at 3.04 Å, where Sc had 6 S at 2.53 to 2.65 Å and 2 Cu at 3.01 Å."]}, "run_times": {"this_property": ["Our DFT code, r²SCAN single point, 2 runs (18 atoms): 16 s (24 k-points) and 47 s (120 k-points) on 4 vCPUs (AMD EPYC).", "Our DFT code, r²SCAN single point with band energies, 2 runs (18 atoms, 81 k-points): 16 s (bands at 16 k-points) and 26 s (bands at 86 k-points) on 16 vCPUs (AMD EPYC).", "Our DFT code, HSE06 single point with band energies (18 atoms, 60 k-points, bands at 2 k-points): 2.4 min on 32 vCPUs (Intel Xeon).", "Our DFT code, r²SCAN single point with band energies (18 atoms, 81 k-points, bands at 4 k-points): 25 s on 4 vCPUs (Intel Xeon).", "Our DFT code, r²SCAN DFPT Γ-point phonons, permittivity and Born charges with their ground state (18 atoms, 81 k-points, further k-points of its own for the field's response): 2.3 min on 16 vCPUs (Intel Xeon).", "pydefect, finite-size charge corrections, 23 runs: 2 to 3 s each on 4 vCPUs (AMD EPYC), summing to 53 s.", "Its runs, timed or not, include those on the perfect crystal, and the semilocal search for the defect's structures."]}}